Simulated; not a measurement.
{"formula": "Mg2VO4", "space_group": "I4_1/amd", "property": "a calculation that gave no result", "of": {"calculation": "a search for hops corrected in HSE06", "settings": {"ion": "Mg", "by": "vacancy", "directions": 1}}, "method": {"name": "a search for hops corrected in HSE06, for the crystal as relaxed in r²SCAN+U (U = 1 eV on V)", "program": "dft"}, "notes": ["Those differ slightly, which adds to the error of any difference between the runs, and can by itself fail a check.", "The remaining notes are on the crystal's structure and ground state.", "A real form can lie above another if it is made at high pressure or temperature. DFT can also misrank two forms, as r²SCAN puts rutile above anatase, and hcp Co above bcc.", "r²SCAN+U can choose the wrong magnetic order, or give one to a crystal that really has none.", "A U can give moments to a compound with one d electron that really has none, as it does the metal SrVO₃, and VO₂, whose ions really pair."], "caution": "The crystal's structure or ground state is in some doubt; see the notes after the results.", "structure": {"origin_choice": 2, "cell": {"a": 5.84, "c": 8.467}, "sites": [["Mg", "8c", 0, 0, 0], ["V", "4b", 0, 0.25, 0.375], ["O", "16h", 0, 0.0018, 0.2454]], "relaxed_in": "r²SCAN+U (U = 1 eV on V)", "starting_structure": "a calculated one from the Materials Project"}, "ground_state": {"method": "r²SCAN+U", "program": "dft", "energy_above_hull_meV_per_atom": 43, "magnetic_order": "ferromagnetic", "kind_of_order_is_decided_in_this_method": false}, "notes_on_the_results": {"notes": ["No barrier is given for Mg by vacancies, since in the saddle's supercell, atoms over 4.5 Å from the vacancy ended with their orbitals filled otherwise than in the perfect crystal. The search ran in the learned potential PET-OMat, in a supercell of 56 atoms that repeats every 8.3 Å, with the crystal's lattice held. The vacancy is made by removing Mg²⁺, against a uniform background charge. The lattice is r²SCAN+U's, and HSE06's own could give another barrier. r²SCAN+U by the DFT code ran first, and put the saddle that seems to limit the path at 0.75 eV, with no correction for the cell's size. That isn't HSE06's value. Energies are counted from the vacancy's lowest form, and the potential's values, in the same supercell, are in brackets. Those values and all of the potential's other figures below come from structures that the potential relaxed and DFT didn't. The hop calculated in HSE06 is one of 2.96 Å along ⟨111⟩, with its saddle at 0.82 eV (0.58). The potential's own energies, on structures that it relaxed and DFT didn't, give 0.58 eV in this supercell. Taken as they stand, DFT's give a path in all three directions at 0.82 eV. That figure fails a check, so it may be far off, and doesn't count as a value. The potential's own figures are also in doubt, since the top of a hop that may decide the barrier changes from 0.58 to 0.85 eV between supercells of 56 and 224 atoms. Within one search, any second potential only recalculates the energies, with no atom moved, and its figures aren't given here.", "The remaining notes are on the crystal's structure and ground state.", "Another structure of this formula, one built by analogy in space group Imma, lies 29 meV per atom below the crystal.", "The magnetic order is undecided, since the lowest states are too close to rank with confidence.", "The gap depends on the order: in r²SCAN+U and on the same k-points, another state, with opposed spins and no net moment, has a gap that is 0.11 eV wider."]}, "run_times": {"this_calculation": ["HSE06 single point, 7 runs (spin-polarised): from 50 s (14 atoms, 75 k-points) to 76 min (55 atoms, 8 k-points, charged cell) on 16 vCPUs (AMD EPYC), summing to 3.1 h.", "r²SCAN+U single point (14 atoms, 75 k-points, spin-polarised): 9 s on 4 vCPUs (AMD EPYC).", "r²SCAN+U single point, 9 runs (55 atoms, 8 k-points, spin-polarised, charged cell): 20 to 73 s each on 16 vCPUs (AMD EPYC), summing to 6.2 min.", "The learned potential PET-OMat, relaxations and nudged elastic bands for a vacancy's hops, then single points of the smaller cell in MACE-MPA-0 (55 atoms, at least 2 paths, minima and saddles relaxed again with 223 atoms): 4.5 min on 16 vCPUs (AMD EPYC).", "The learned potential PET-OMat, finite-difference Hessian to precondition DFT's steps, 2 runs (55 atoms): 36 to 40 s each on 4 vCPUs (Intel Xeon).", "r²SCAN+U single point, 3 runs (55 atoms, 8 k-points, spin-polarised, charged cell): 1.8 to 2.5 min each on 16 vCPUs (AMD EPYC), summing to 6.1 min.", "Together these used 54 vCPU-hours."]}}